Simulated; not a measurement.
{"formula": "CdGa4As4Se", "space_group": "R3m", "property": "barrier to an ion's migration", "of": {"ion": "Cd", "charge": 2, "mechanism": "interstitial", "path": "the easiest"}, "method": {"name": "r²SCAN in a supercell, on paths from nudged elastic bands in the learned potential PET-MAD", "program": "The DFT code, with UPET 0.3.1 and ASE 3.30 for the paths", "known_error": "For insulators' own interstitials we have compared only four barriers with measurements, and plain r²SCAN was 0.2 to 0.4 eV too low for F in three fluorites, and 0.06 for Ag in AgBr."}, "notes": ["The barrier is the least energy, above the lowest form of one isolated interstitial, at which the hops that were found join into an endless path. The energy to make the interstitial, its binding to other defects, and zero-point motion are left out.", "The supercell has 70 atoms and repeats every 10.7 Å, with the crystal's lattice held. The interstitial is made by adding Cd²⁺, against a uniform background charge, so no polaron goes with it.", "The potential's own figures, the hops' lengths and the size corrections come from structures that the learned potential PET-MAD relaxed and DFT didn't. The potential was trained on r²SCAN, and has no notion of charge.", "Each energy has its own size correction, for the strain between the defect and its periodic copies, which the potential finds in a cell of 280 atoms.", "The search follows a limited number of forms and hops, and can miss a lower path.", "Fixed settings of the search for hops, unless a run says otherwise: BFGS relaxes the defect's forms to 0.015 eV/Å or for 150 steps, whichever comes first. Each hop is first relaxed halfway along, in up to 5 of the roomiest ways past the atoms in between. Only hops that may bear on a barrier, and a few more, get a band, by one of those ways. Another way gets one only if its middle lies below that band's top, so a lower way can be missed. A band starts with 5 to 9 images between its ends, and has springs of 1 eV/Å² and the improved tangent. FIRE moves it to 0.3 eV/Å or for 25 steps, and then, with its top image climbing and looser limits for the others, to 0.04 eV/Å or for 80 steps. A band that passes a resting place is split there. A top image that hasn't settled is then moved on its own, by BFGS. A hop is given up if its ends relax to other places, if over 0.12 eV/Å is left on its top image, or if an atom jumps over 2.2 Å between images. In a larger cell BFGS relaxes each form and saddle to 0.01 eV/Å or for 110 steps, with a saddle kept from moving along its unstable mode, or along its band if none is found. It counts as lost there if its fastest atom's distance to one of its 4 nearest neighbours changes by over 0.3 Å. Any band still running 120 minutes into the search is stopped, and so is any relaxation at 180 minutes.", "Fixed settings of the denser bands in PET-MAD: up to 12 hops that still have no saddle, and may decide the easiest path or the barrier that was asked for, get such bands from two starts, and keep the lower. Those have 7 to 35 images between their ends, whatever number the run has set, and springs of 5 eV/Å². FIRE moves them whole for up to 250 steps, and only then do their top images climb, by BFGS. They are given up 220 minutes into the search, and in this potential the search's other two limits on time are 180 minutes longer than usual.", "Fixed settings of DFT's correction of a hop: it takes up to 10 quasi-Newton steps, which start from the potential's force constants and move no atom over 0.2 Å. They end once the next is predicted to change the energy by under 0.02 eV, or 0.06 after the last that is allowed, and that change is added. A saddle whose first forces reach 0.15 eV/Å (rms) is also tested by a step off it, if any step is left."], "structure": {"cell": {"a": 4.042, "c": 50.452}, "sites": [["Cd", "3a", 0, 0, 0], ["Ga", "3a", 0, 0, 0.1964], ["Ga", "3a", 0, 0, 0.4004], ["Ga", "3a", 0, 0, 0.5941], ["Ga", "3a", 0, 0, 0.7984], ["As", "3a", 0, 0, 0.0513], ["As", "3a", 0, 0, 0.2453], ["As", "3a", 0, 0, 0.4493], ["As", "3a", 0, 0, 0.8473], ["Se", "3a", 0, 0, 0.6422]], "relaxed_in": "r²SCAN", "starting_structure": "a calculated one from the Materials Project"}, "values": {"barrier_eV": 0.36, "path_crosses_the_crystal": "in the ab plane", "hops_calculated_in_DFT": [{"between": "form A and form B", "length_Å": 2.38, "saddle_above_the_lowest_form_eV": 0.36}], "energy_above_the_lowest_form_eV": {"form A": 0.0, "form B": 0.1}, "neighbours_of_the_moving_ion": {"at_the_limiting_saddle": "1 Se at 2.61 Å and 2 As at 2.62 Å", "nearest_other_atom_there": "Cd at 2.76 Å", "nearest_Se_there_had_they_not_moved": "2.60 Å"}, "size_correction_in_the_barrier_eV": 0.0, "by_the_learned_potential_alone": {"barrier_eV": 0.39, "energies_along_the_limiting_hop_without_size_correction_eV": [0.0, 0.1, 0.27, 0.39, 0.35, 0.26, 0.2], "limiting_hop_bows_by_Å": 0.0}}, "ground_state": {"method": "r²SCAN", "program": "dft", "energy_above_hull_meV_per_atom": 24, "magnetic_order": "none"}, "notes_on_the_results": {"notes": ["As the potential relaxes it, without DFT, the interstitial can rest in several forms. Form A is at (0.67, 0.33, 0.03), with 3 As at 2.67 Å, 1 Se at 2.76 Å and 3 Cd at 2.93 Å. Form B, which is 0.24 eV higher, is at (0.33, 0.67, 0.02), with 1 Ga at 2.72 Å, 3 As at 2.88 Å, 3 Se at 3.14 Å and 3 Cd at 2.82 Å. Form C, which is 0.34 eV higher, is at (0.67, 0.33, 0.08), with 4 Ga at 2.70 Å and 6 As at 2.86 to 2.93 Å. Form D, which is 0.29 eV higher, is at (0.00, 0.00, 0.30), with 3 Se at 2.56 Å and 1 As at 2.70 Å.", "On the potential's interstitial and saddle, r²SCAN found forces of 0.06 eV/Å (rms). Relaxing them in r²SCAN moved atoms by up to 0.09 Å. That took 1 step for the interstitial and 1 step for the saddle.", "Of 3 candidate hops, the potential has a finished band for each. With no correction for the cell's size, it has the limiting hop's top at 0.39 eV. The lowest hops that this calculation left to the potential are one from form A to form C, of 2.69 Å along c, with its top at 0.65 eV; one from form B to form D, of 2.72 Å along c, at 0.67 eV.", "No barrier is given for all three directions, since the search in the learned potential found no path in all three directions among the hops of up to 6.3 Å that it screened. Longer hops, and paths by way of any but the lowest few resting places, weren't tried.", "In the supercell the potential has 0.39 eV for the saddle that limits its own easiest path, and on the same structures, with no atom moved, a second potential, PET-OMat, has 0.39 eV.", "The remaining notes are on the crystal's structure and ground state.", "At its size, the gap in r²SCAN is typically 20 to 40% too narrow, by our tests, and can be under half the real one."]}, "run_times": {"this_property": ["The learned potential PET-MAD, relaxations and nudged elastic bands for an interstitial's hops, then single points of the smaller cell in PET-OMat (71 atoms, at least 3 paths, minima and saddles relaxed again with 281 atoms): 4.6 min on 16 vCPUs (AMD EPYC).", "The learned potential PET-MAD, finite-difference Hessian to precondition DFT's steps, 3 runs (71 atoms): 98 to 99 s each on 4 vCPUs (AMD EPYC), summing to 4.9 min.", "r²SCAN single point, 5 runs (71 atoms, 4 k-points, charged cell): 35 to 41 s each on 4 vCPUs (AMD EPYC), summing to 3.2 min.", "r²SCAN single point, 2 runs (71 atoms, 4 k-points, charged cell): 19 to 21 s each on 16 vCPUs (AMD EPYC).", "Together these used 2.0 vCPU-hours."]}}